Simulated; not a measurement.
{"formula": "BaCd2P2", "space_group": "P-3m1", "property": "vacancy", "of": {"defect": "Ba vacancy", "charge": 0}, "method": {"name": "r²SCAN+rVV10 supercell, relaxed in a fixed cell", "program": "dft", "known_error": "In 25 pure metals the vacancy's energy was 0.3 eV from the measured one on average and up to 1.1 eV off, and five vacancies other than O's in compounds with a gap were 0.2 to 1.1 eV too low; no alloy or metallic compound was checked, and of magnetic compounds only two oxides, whose O vacancies were 0.3 and 0.9 eV too high."}, "notes": ["It is in a supercell of 60 atoms that repeats every 11.6 Å.", "In the compound the chemical potential of Ba is at most its element's, and wherever it is lower, the vacancy costs less by as much.", "This functional tends to spread holes that may really be localised, with a distortion and a deep level, and no starting structure was made to localise a single one.", "Only the neutral defect was calculated, though in a crystal with a gap a charged one may cost less.", "The remaining notes are on the crystal's structure and ground state.", "The gap in r²SCAN+rVV10 is typically 20 to 30% too narrow, by our tests."], "caution": "Some of these results are doubtful; see the notes after them.", "values": {"formation_energy_with_its_atom_put_in_its_element_eV": 4.95, "the_same_with_no_atom_moved_eV": 5.18, "element_as": "bcc Ba (space group Im-3m)", "change_of_net_moment_muB": 0.0}, "structure": {"cell": {"a": 4.401, "c": 7.554}, "sites": [["Ba", "1a", 0, 0, 0], ["Cd", "2d", "1/3", "2/3", 0.3696], ["P", "2d", "1/3", "2/3", 0.7335]], "relaxed_in": "r²SCAN+rVV10", "starting_structure": "a calculated one from the Materials Project"}, "ground_state": {"method": "r²SCAN+rVV10", "program": "dft", "energy_above_hull_meV_per_atom": 0, "magnetic_order": "none"}, "notes_on_the_results": {"notes": ["Relaxing moves the nearest atoms: 6 P by 0.06 Å outwards; 6 Cd by 0.08 Å inwards.", "The crystal's gap in r²SCAN+rVV10 is 1.14 eV, and the vacancy leaves 2.0 holes in the valence band or near it. Electrons or holes crowd the band of so small a cell, and an estimate of that, 0.42 eV, has been taken off the energy. Even so, the vacancy's energy can lie 0.5 eV from a lone one's.", "A learned potential (PET-OMat) gave DFT its first guess, and found no other low minimum by pushing the atoms around this vacancy. A further starting structure for DFT had a new bond between two of the vacancy's anions. That gave no clearly lower form."]}, "run_times": {"this_property": ["The learned potential PET-OMat, relaxations of a supercell with a vacancy (59 atoms, 1 defect position): 32 s on 16 vCPUs (AMD EPYC).", "r²SCAN+rVV10 relaxation in a fixed cell, 3 runs (4 k-points): from 16 s (59 atoms, 4 steps) to 27 s (59 atoms, 9 steps) on 16 vCPUs, summing to 60 s.", "r²SCAN+rVV10 single point, 6 runs (59 atoms): from 13 s (3×3×3 k-mesh) to 38 s (4 k-points, spin-polarised) on 16 vCPUs, summing to 2.4 min.", "r²SCAN+rVV10 single point, 2 runs (5 atoms): 5 s (48 k-points) and 11 s (324 k-points) on 4 vCPUs (Intel Xeon).", "Together these used 64 vCPU-minutes.", "Its runs, timed or not, include those on the perfect crystal, but not any shared ones behind its element's energy."]}}